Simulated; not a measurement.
{"formula": "K3Mn2Cl7", "space_group": "I4/mmm", "property": "shifts of the vibrations at Γ with pressure", "method": {"name": "harmonic modes at Γ, from force constants by displacements in r²SCAN+U+rVV10, in cells with 2% less and more volume, with the shape and atoms relaxed, in the same magnetic order", "program": "The DFT code, with our own scripts for the modes and their slopes", "known_error": "We haven't tested a magnet's slopes against measurement, but in 14 insulators without moments, half of 62 measured slopes, all under 10 cm⁻¹ per GPa, were met within 0.4."}, "notes": ["A Grüneisen parameter is −d ln ν/d ln V, and a slope is that times the frequency over the bulk modulus, both at zero pressure and 0 K.", "Under 50 cm⁻¹ neither a Grüneisen parameter nor a slope counts as a value, since a small error in the forces can change them much.", "In our tests, two codes' Grüneisen parameters differed by up to 0.15 for lines above 170 cm⁻¹, and mostly by up to 0.4 for those from 90 to 150, and none under 90 was compared. For a line near 90 cm⁻¹ that pressure softens fast, they were −5.9 and −4.4.", "Polar modes are taken at their transverse frequencies.", "The magnetic order lowers the symmetry, and so splits some lines. Their means are given.", "Wavevectors q are in the reciprocal axes of the conventional cell.", "The remaining notes are on the crystal's structure and ground state.", "In our tests on five chlorides and bromides, the gap in r²SCAN with a U was up to 1.5 eV too narrow.", "r²SCAN+U+rVV10 can choose the wrong magnetic order, or give one to a crystal that really has none."], "caution": "Some of these results are doubtful; see the notes after them.", "structure": {"cell": {"a": 4.997, "c": 25.327}, "sites": [["K", "2a", 0, 0, 0], ["K", "4e", 0, 0, 0.1807], ["Mn", "4e", 0, 0, 0.399], ["Cl", "2b", 0, 0, 0.5], ["Cl", "4e", 0, 0, 0.3014], ["Cl", "8g", 0, 0.5, 0.0964]], "relaxed_in": "r²SCAN+U+rVV10 (U = 1.7 eV on Mn)", "starting_structure": "a calculated one from the Materials Project"}, "values": {"highest_mode_slope_cm-1_per_GPa": 21.9, "highest_mode_gruneisen_parameter": 2.39, "least_gruneisen_parameter_of_modes_from_50_cm-1": 0.4, "modes": [{"frequency_cm-1": 40, "symmetry": "Eg", "allowed_in": "Raman", "gruneisen_parameter": null, "slope_cm-1_per_GPa": null, "kinetic_energy_and_motion": "Cl 41%, K 39%, Mn 19%"}, {"frequency_cm-1": 54, "symmetry": "Eu", "allowed_in": "infrared", "gruneisen_parameter": 4.4, "slope_cm-1_per_GPa": 8.0, "kinetic_energy_and_motion": "K 95%"}, {"frequency_cm-1": 56, "symmetry": "Eu", "allowed_in": "infrared", "gruneisen_parameter": 2.9, "slope_cm-1_per_GPa": 5.6, "kinetic_energy_and_motion": "K 53%, Cl 44%"}, {"frequency_cm-1": 65, "symmetry": "Eg", "allowed_in": "Raman", "gruneisen_parameter": 3.4, "slope_cm-1_per_GPa": 7.5, "kinetic_energy_and_motion": "Cl 57%, K 35%"}, {"frequency_cm-1": 88, "symmetry": "A2u", "allowed_in": "infrared", "gruneisen_parameter": 2.4, "slope_cm-1_per_GPa": 7.3, "kinetic_energy_and_motion": "K 86%"}, {"frequency_cm-1": 88, "symmetry": "Eu", "allowed_in": "infrared", "gruneisen_parameter": 0.9, "slope_cm-1_per_GPa": 2.8, "kinetic_energy_and_motion": "Cl 72%, K 19%"}, {"frequency_cm-1": 94, "symmetry": "Eg", "allowed_in": "Raman", "gruneisen_parameter": 1.0, "slope_cm-1_per_GPa": 3.3, "kinetic_energy_and_motion": "Cl 64%, K 25%"}, {"frequency_cm-1": 99, "symmetry": "A1g", "allowed_in": "Raman", "gruneisen_parameter": 2.4, "slope_cm-1_per_GPa": 8.0, "kinetic_energy_and_motion": "Cl 70%, Mn 20%"}, {"frequency_cm-1": 100, "symmetry": "B2u", "allowed_in": "neither Raman nor infrared", "gruneisen_parameter": 0.8, "slope_cm-1_per_GPa": 2.9, "kinetic_energy_and_motion": "Cl 100%"}, {"frequency_cm-1": 100, "symmetry": "Eu", "allowed_in": "infrared", "gruneisen_parameter": 1.6, "slope_cm-1_per_GPa": 5.6, "kinetic_energy_and_motion": "Cl 91%"}, {"frequency_cm-1": 102, "symmetry": "B1g", "allowed_in": "Raman", "gruneisen_parameter": 0.8, "slope_cm-1_per_GPa": 3.0, "kinetic_energy_and_motion": "Cl 100%"}, {"frequency_cm-1": 116, "symmetry": "Eg", "allowed_in": "Raman", "gruneisen_parameter": 1.0, "slope_cm-1_per_GPa": 3.9, "kinetic_energy_and_motion": "Cl 56%, Mn 43%"}, {"frequency_cm-1": 118, "symmetry": "Eu", "allowed_in": "infrared", "gruneisen_parameter": 1.0, "slope_cm-1_per_GPa": 4.1, "kinetic_energy_and_motion": "Cl 54%, Mn 46%"}, {"frequency_cm-1": 120, "symmetry": "A1g", "allowed_in": "Raman", "gruneisen_parameter": 1.1, "slope_cm-1_per_GPa": 4.3, "kinetic_energy_and_motion": "K 62%, Mn 26%"}, {"frequency_cm-1": 120, "symmetry": "A2u", "allowed_in": "infrared", "gruneisen_parameter": 2.4, "slope_cm-1_per_GPa": 9.6, "kinetic_energy_and_motion": "K 60%, Cl 39%"}, {"frequency_cm-1": 138, "symmetry": "A2u", "allowed_in": "infrared", "gruneisen_parameter": 0.4, "slope_cm-1_per_GPa": 1.8, "kinetic_energy_and_motion": "Mn 45%, Cl 35%, K 20%"}, {"frequency_cm-1": 171, "symmetry": "A1g", "allowed_in": "Raman", "gruneisen_parameter": 1.49, "slope_cm-1_per_GPa": 8.6, "kinetic_energy_and_motion": "Cl 55%, K 28%, Mn 18%"}, {"frequency_cm-1": 237, "symmetry": "A2u", "allowed_in": "infrared", "gruneisen_parameter": 1.55, "slope_cm-1_per_GPa": 12.5, "kinetic_energy_and_motion": "Cl 79%, Mn 17%; stretches Mn–Cl"}, {"frequency_cm-1": 257, "symmetry": "A2u", "allowed_in": "infrared", "gruneisen_parameter": 1.24, "slope_cm-1_per_GPa": 10.9, "kinetic_energy_and_motion": "Cl 89%; stretches Mn–Cl"}, {"frequency_cm-1": 262, "symmetry": "A1g", "allowed_in": "Raman", "gruneisen_parameter": 0.93, "slope_cm-1_per_GPa": 8.3, "kinetic_energy_and_motion": "Cl 64%, Mn 36%; stretches Mn–Cl"}, {"frequency_cm-1": 268, "symmetry": "Eg", "allowed_in": "Raman", "gruneisen_parameter": 2.42, "slope_cm-1_per_GPa": 22.1, "kinetic_energy_and_motion": "Cl 81%, Mn 19%; stretches Mn–Cl"}, {"frequency_cm-1": 270, "symmetry": "Eu", "allowed_in": "infrared", "gruneisen_parameter": 2.39, "slope_cm-1_per_GPa": 21.9, "kinetic_energy_and_motion": "Cl 82%, Mn 18%; stretches Mn–Cl"}], "bulk_modulus_GPa": 29, "percent_change_of_axes_for_1_percent_of_volume": {"a": 0.33, "c": 0.33}}, "ground_state": {"method": "r²SCAN+U+rVV10", "program": "dft", "energy_above_hull_meV_per_atom": 19, "magnetic_order": "antiferromagnetic"}, "notes_on_the_results": {"notes": ["Its harmonic spectrum, by frozen waves, has a mode of 47i cm⁻¹ at q = (1/2, 1/2, 0), so the crystal may distort at 0 K, and all of this is for the undistorted structure."]}, "run_times": {"this_property": ["r²SCAN+U+rVV10 relaxation in a fixed cell, 6 runs (24 atoms, 64 k-points, spin-polarised): from 21 s (3 steps) to 2.0 min (4 steps) on 16 vCPUs, summing to 5.3 min.", "r²SCAN+U+rVV10 finite-difference Γ-point phonons with their ground state, 3 runs (24 atoms, 24 k-points, spin-polarised): 1.7 to 5.0 min each on 16 vCPUs, summing to 11 min.", "Together these used 4.3 vCPU-hours."]}}